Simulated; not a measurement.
{"material": "perovskite SrTiO₃ with 1 Ta for Ti and 1 N for O in 8 formula units, in the lowest arrangement found, stress-free", "wanted": "its permittivity, soft modes and gap, as a capacitor's dielectric", "series": ["perovskite SrTiO₃ with 1 M for Ti and 1 N for O in 8 formula units, in the lowest arrangement found, stress-free: M changes", "perovskite SrTiO₃ with n times 1 Ta for Ti and 1 N for O, in the lowest arrangement found, stress-free: the share changes", "perovskite ATiO₃ with 1 Ta for Ti and 1 N for O in 8 formula units, in the lowest arrangement found, stress-free: A changes", "perovskite SrMO₃ with 1 Ta for M and 1 N for O in 8 formula units, in the lowest arrangement found, stress-free: M changes"], "method": "Plane-wave PAW DFT in VASP 6.6.1 (a patched build, r10), at 0 K and without spin, in a neutral periodic cell, Sr₈Ti₇TaO₂₃N. It has a cutoff of 600 eV, mostly the GW potentials, a correction for Pulay stress, and 8 k-points, moved a quarter of a step off Γ. The learned potential PET-MAD relaxed all 3 distinct arrangements of the added and missing atoms. It then searched for distortions from 40 shaken starts, and PBEsol relaxed its lowest 2 minima and went on from the lowest. Each functional relaxed the atoms and the lattice itself, and went on downhill wherever a vibration at Γ was unstable, alone or with a strain, whose stiffness was taken from the learned potential. So only distortions with this cell's period were tried. PBEsol then relaxed the cell again from the forms into which a field of 1 MV/cm, in any functional, had switched it while storing under a quarter of its work. The forms that the field gave in r²SCAN+rVV10 and the LDA were also relaxed in their own functional. None ended in another form of this phase that was clearly lower. Force constants are by central differences: along all 117 directions in PBEsol, and along the soft and polar ones (22 in r²SCAN+rVV10 and 26 in the LDA) in the others, with PBEsol's between the rest. Optical permittivities and Born charges are by perturbation theory, which VASP doesn't have for meta-GGAs. So each permittivity that is labelled r²SCAN+rVV10 has that functional's structure and forces, but PBEsol's optical part and Born charges on that structure. For fields of 1 MV/cm, the atoms are relaxed at fixed strain under the field's forces on their zero-field Born charges, with the symmetry that the field leaves. Gaps are on a finer mesh through Γ. A hybrid's is for the r²SCAN+rVV10 structure, as PBEsol's gap there plus the hybrid's change from it on a coarse mesh. The dielectric-dependent hybrid is PBE0 with its share of exact exchange set to 1 over PBEsol's mean optical permittivity there.", "definitions": "Permittivities are relative and at fixed strain, for one domain with classical ions at 0 K, and have no part from moving walls, hopping defects or carriers. a, b and c are the conventional axes of the ideal perovskite structure, as this cell deforms them. Where it shears them, values along a, b and c are along the three perpendicular directions that lie nearest to them. A mean is a third of the trace. A numerical range is for every force constant being 0.1 eV/Å² stiffer or softer, and a permittivity is given as over a value where a direction that carries a dipole is too flat to resolve. The permittivity between two fields is the change in electric displacement over the change in field, each applied to the relaxed cell. An axis's soft mode is the lowest transverse vibration that gives at least a tenth of the ions' permittivity along it, or else the one that gives most. Where several give about a tenth, a slight change in the forces can change which that is. A negative frequency is an imaginary one. A polar distortion is one that allows a polarisation which the ions on their ideal sites wouldn't, and may be only a dopant's off-centring. Shifts are from the nearest ideal sites, less the anions' mean shift. Their polarisation has no part from the electrons, and includes that of the atoms that move around a dopant or vacancy, which isn't ferroelectricity. Space groups hold within 0.012 Å, and coordinations are Hoppe's effective ones. A cell's framework is the bonds of the cations on Ti's sites, up to 1.3 times each one's mean length. The cell counts as its phase while it keeps most of the ideal framework's bonds, gains few others, and keeps roughly its shape, so it may be tilted, distorted, or rebuilt around a dopant.", "known_errors": ["Against measurements, where the first method is judged by marks that were set beforehand. In these checks alone, a cell with any polar distortion counts as having a 1/ε of 0, since none of the measured crystals is ferroelectric.", "1/ε of titanates and KTaO₃ at room temperature, in r²SCAN+rVV10, PBEsol and the LDA: 5 values are off by a mean 46%, 61% and 32%, or with signs −43%, −61% and −12% (mark 20%). That misses. Scored again afterwards, with each polar cell's own permittivity: 5 values are off by a mean 36%, 42% and 32%, or with signs −33%, −41% and −12%.", "1/ε of rutile, titanates and BaZrO₃ under 50 K, in r²SCAN+rVV10, PBEsol and the LDA: 6 values are off by a mean 32%, 49% and 31%, or with signs −27%, −49% and −2.7% (mark 20%). That misses.", "1/ε between undoped oxides or their axes, in r²SCAN+rVV10, PBEsol and the LDA: 20 changes are off by 23%, 24% and 26% of their mean size (mark 50%); the sign is right in 20, 20 and 20 of 20 (mark 80%). That passes. Scored again afterwards, with each polar cell's own permittivity: 20 changes are off by 24%, 26% and 26% of their mean size; the sign is right in 20, 19 and 20 of 20.", "1/ε with doping or alloying, in rutile, perovskites and MgO, where Al in rutile has only a sign, in r²SCAN+rVV10, PBEsol and the LDA: 7 changes are off by 132%, 122% and 136% of their mean size (mark 50%); the sign is right in 8, 5 and 7 of 10 (mark 80%). That misses. Scored again afterwards, with each polar cell's own permittivity: 7 changes are off by 62%, 72% and 63% of their mean size; the sign is right in 8, 6 and 7 of 10.", "Whether a crystal, alloy or strained film is ferroelectric when cold, in r²SCAN+rVV10, PBEsol and the LDA: it's right in 17, 15 and 17 of 19 (mark 80%). That passes.", "SrTiO₃'s permittivity between ±1 MV/cm at room temperature, from a fit that is probably extrapolated, and which of two directions in rutile a field lowers more, in r²SCAN+rVV10, PBEsol and the LDA: 1 value is off by 39%, 54% and 17%, or with signs 39%, 54% and 17% (mark 30%); the sign is right in 1, 1 and 1 of 1 (mark 100%). That misses.", "Undoped oxides' soft modes at room temperature, in r²SCAN+rVV10, PBEsol and the LDA: 11 values are off by a mean 17%, 27% and 15%, or with signs −14%, −27% and −9% (mark 15%). That misses.", "Undoped oxides' lattice constants at room temperature, in r²SCAN+rVV10, PBEsol and the LDA: 12 values are off by a mean 0.2%, 0.3% and 1.2%, or with signs −0.2%, −0.3% and −1.2% (mark 0.5%). That passes.", "Undoped oxides' optical permittivity, which for the first method is PBEsol's on its structure, in r²SCAN+rVV10, PBEsol and the LDA: 7 values are off by a mean 15%, 16% and 15%, or with signs 15%, 16% and 15% (mark 10%). That misses.", "Undoped oxides' gaps, mostly optical ones, in HSE06, the dielectric-dependent hybrid, r²SCAN+rVV10, PBEsol and the LDA: 18 values are off by a mean 8%, 6%, 29%, 42% and 40%, or with signs −2.6%, 3.0%, −29%, −42% and −40% (mark 10%); 11 changes are off by 38%, 20%, 38%, 48% and 43% of their mean size (mark 50%); the sign is right in 10, 11, 10, 9 and 10 of 11 (mark 80%). That passes.", "Undoped SrTiO₃ is slightly ferroelectric here in r²SCAN+rVV10 and PBEsol, but not in the LDA, so a change that undoes this can raise its permittivity. The real crystal isn't polar even when cold, because of its ions' quantum motion, which is left out here.", "A ferroelectric cell's permittivity is that of one frozen domain. So a dopant or strain that makes it more polar can lower it here, and yet raise it at room temperature, by bringing the Curie point nearer. No such permittivity has a check against measurements.", "A finer k-mesh moved a soft mode's force constant by up to 0.1 eV/Å² in rutile, anatase and SrTiO₃, which is about 3% of a permittivity of 100, and 30% of one of 1,000. Equivalent axes can differ by as much. Four cases were repeated whole on finer meshes, which moved their gaps by under 1%.", "In the first 63 repeats in Quantum ESPRESSO, with other potentials, PBEsol's 1/ε differed by a median 3%. Soft crystals differed more: KTaO₃'s permittivity was about 330 here and 2,500 there, and BaO's 109 and 75.", "A doped cell is one arrangement, and not an average over them. So the arrangement, and the cell's shape, can decide the sign of a change, and of a trend with the share.", "The learned potential slightly favours polar forms. Of the first 135 cells that were searched again from another seed, two ended lower, by 1 and 4 meV per formula unit. "], "doubts": ["Some of these results are doubtful; see the notes after them."], "static_permittivity_along_a_b_c": {"r²SCAN+rVV10": [329, 109, 272], "PBEsol": [279, 107, 216], "LDA": [377, 190, 404]}, "mean_static_permittivity": {"r²SCAN+rVV10": 237, "PBEsol": 201}, "principal_static_permittivities": {"r²SCAN+rVV10": [107, 254, 350], "PBEsol": [106, 188, 309], "LDA": [187, 342, 443]}, "optical_permittivity_along_a_b_c": {"PBEsol on the r²SCAN+rVV10 structure": [6.19, 6.46, 6.17], "PBEsol": [6.15, 6.45, 6.11], "LDA": [6.25, 6.67, 6.25]}, "along a (the most polarisable axis in PBEsol)": {"static_permittivity's_numerical_range": {"r²SCAN+rVV10": [276, 550], "PBEsol": [237, "no upper bound"], "LDA": [301, "no upper bound"]}, "permittivity_between_fields_of_±1_MV_per_cm": {"r²SCAN+rVV10": 199, "PBEsol": 218, "LDA": 191}, "polarisation_gained_in_each_field_uC_per_cm2": {"r²SCAN+rVV10": [23.3, 11.69], "PBEsol": [27.52, 10.99], "LDA": [11.67, 22.07]}, "energy_stored_in_each_field_J_per_cm3": {"r²SCAN+rVV10": [4.09, 4.57], "PBEsol": [3.46, 4.43], "LDA": [4.51, 5.13]}}, "soft_mode_along_a_b_c_per_cm": {"r²SCAN+rVV10": [44, 165, 44], "PBEsol": [40, 119, 40], "LDA": [40, 105, 40]}, "its_share_of_the_ions'_permittivity": {"r²SCAN+rVV10": [0.11, 0.2, 0.19], "PBEsol": [0.13, 0.19, 0.2], "LDA": [0.24, 0.25, 0.22]}, "the_cell's_lowest_and_highest_optical_vibration_per_cm": {"PBEsol": [40, 924]}, "gap_eV": {"r²SCAN+rVV10": 2.05, "PBEsol": 1.74, "LDA": 1.65, "HSE06": 3.05, "dielectric-dependent hybrid": 3.02}, "dielectric-dependent_hybrid's_share_of_exact_exchange": 0.159, "space_group": {"r²SCAN+rVV10": "P1, with a polar distortion", "PBEsol": "P1, with a polar distortion", "LDA": "P1, with a polar distortion"}, "a_b_c_A": {"r²SCAN+rVV10": [3.897, 3.954, 3.898], "PBEsol": [3.889, 3.953, 3.89], "LDA": [3.851, 3.916, 3.851]}, "angles_deg": {"r²SCAN+rVV10": [90.0, 90.0, 90.0], "PBEsol": [90.0, 90.0, 90.0], "LDA": [90.0, 90.0, 90.0]}, "volume_per_formula_unit_A3": {"r²SCAN+rVV10": 60.05, "PBEsol": 59.79, "LDA": 58.07}, "mean_polar_shift_of_Ti_along_a_b_c_A": {"r²SCAN+rVV10": [-0.026, 0.066, -0.032], "PBEsol": [-0.037, 0.07, -0.046], "LDA": [0.023, 0.039, -0.02]}, "polarisation_of_the_ions'_shifts_by_formal_charges_uC_per_cm2": {"r²SCAN+rVV10": 11.5, "PBEsol": 13.3}, "mean_angle_at_the_anions_that_join_octahedra_deg": {"r²SCAN+rVV10": 171.2, "PBEsol": 169.4, "LDA": 169.4}, "what_explains_them_in_r²SCAN+rVV10": {"by_element": {"Sr": {"mean_bond_A": 2.739, "shortest_bond_A": 2.57, "coordination": 11.3, "largest_shift_A": 0.1, "mean_PBEsol_born_charge_along_a_b_c_e": [2.53, 2.56, 2.53]}, "Ti": {"mean_bond_A": 1.953, "shortest_bond_A": 1.888, "coordination": 5.8, "largest_shift_A": 0.1, "mean_PBEsol_born_charge_along_a_b_c_e": [7.06, 6.9, 7.03]}, "Ta": {"mean_bond_A": 1.986, "shortest_bond_A": 1.909, "coordination": 5.9, "largest_shift_A": 0.1, "mean_PBEsol_born_charge_along_a_b_c_e": [7.48, 9.07, 7.45]}, "O": {"largest_shift_A": 0.27, "mean_PBEsol_born_charge_along_a_b_c_e": [-3.26, -3.06, -3.25]}, "N": {"largest_shift_A": 0.04, "mean_PBEsol_born_charge_along_a_b_c_e": [-2.29, -7.38, -2.28]}}, "framework's_bonds": {"ideal": 48, "lost": 0, "new": 0}, "valence_edge": {"over_the_mean_potential_at_the_oxygen_cores_eV": 122.61, "elements'_shares": {"O": 0.63, "N": 0.29}}, "conduction_edge": {"over_the_mean_potential_at_the_oxygen_cores_eV": 124.65, "elements'_shares": {"Ti": 0.91}}}, "changes": {"from": "perovskite SrTiO₃, stress-free", "1000 over the mean static permittivity": {"r²SCAN+rVV10": 2.7, "PBEsol": 1.9, "LDA": 1.6, "methods_agree_on_the_sign": "yes"}, "the permittivity between fields of ±1 MV/cm along the most polarisable axis": {"r²SCAN+rVV10": -40.0, "PBEsol": -49.0, "LDA": -4.0, "methods_agree_on_the_sign": "too close to tell"}, "the gap, in eV": {"r²SCAN+rVV10": -0.33, "PBEsol": -0.38, "LDA": -0.33, "HSE06": -0.44, "dielectric-dependent hybrid": -0.4, "methods_agree_on_the_sign": "yes"}}, "r²SCAN+rVV10_structure": {"cell_A": [[7.794, 0.0, 0.001], [0.0, 7.907, -0.002], [0.001, -0.002, 7.795]], "fractional_positions": {"Sr": "0.9958 0.0082 0.0013; 0.9963 0.0081 0.4956; 0.9988 0.4967 0.9993; 0.9985 0.4967 0.4986; 0.5017 0.0090 0.0011; 0.5016 0.0087 0.4958; 0.4992 0.4974 0.9982; 0.4984 0.4975 0.4984", "Ti": "0.2488 0.2583 0.2477; 0.2482 0.2458 0.7473; 0.2453 0.7564 0.2488; 0.7489 0.2573 0.2486; 0.7483 0.2583 0.7484; 0.7443 0.7559 0.2453; 0.7506 0.7563 0.7445", "Ta": "0.2498 0.7597 0.7498", "O": "0.2343 0.2475 0.0034; 0.0000 0.2473 0.2662; 0.2507 0.9952 0.2542; 0.2665 0.2543 0.4984; 0.9981 0.2507 0.7345; 0.2854 0.7471 0.0040; 0.0025 0.7472 0.2204; 0.2516 0.4970 0.2472; 0.2188 0.7396 0.4979; 0.9978 0.7440 0.7854; 0.2507 0.4974 0.7555; 0.7660 0.2481 0.0016; 0.5013 0.2466 0.2353; 0.7512 0.9961 0.2502; 0.7350 0.2458 0.5003; 0.5031 0.2513 0.7668; 0.7502 0.9952 0.7524; 0.7203 0.7462 0.0025; 0.5022 0.7476 0.2829; 0.7509 0.4962 0.2527; 0.7829 0.7485 0.5027; 0.5039 0.7428 0.7186; 0.7512 0.4970 0.7501", "N": "0.2510 0.0011 0.7479"}}, "notes_on_the_results": {"doubts": ["In r²SCAN+rVV10, PBEsol and the LDA a vibration that carries a dipole is so soft that the static permittivity along a (the most polarisable axis in PBEsol) is uncertain by more than 20%.", "In r²SCAN+rVV10, PBEsol and the LDA a field of 1 MV/cm seems to switch the cell to another polarisation or form, so the permittivity between the fields includes that jump, and may not be reversible.", "In r²SCAN+rVV10, PBEsol and the LDA the cell is polar, so its permittivity may be a frozen ferroelectric's, and far from that at room temperature."]}, "run_times": ["a search with the learned potential PET-MAD (40 atoms): 271 s on 16 vCPUs (Intel Xeon).", "PBEsol relaxation in VASP, 7 runs (40 atoms): 305 to 1,246 s each on 32 vCPUs (AMD EPYC, Intel Xeon).", "PBEsol forces on displaced atoms in VASP, 13 runs (40 atoms): 1,046 to 2,673 s each on 32 vCPUs (AMD EPYC, Intel Xeon).", "r²SCAN+rVV10 relaxation in VASP, 4 runs (40 atoms): 745 to 1,418 s each on 32 vCPUs (AMD EPYC, Intel Xeon).", "PBEsol permittivity and Born charges by perturbation theory in VASP, 2 runs (40 atoms): 1,576 to 1,699 s each on 32 vCPUs (AMD EPYC).", "r²SCAN+rVV10 forces on displaced atoms in VASP, 10 runs (40 atoms): 690 to 1,481 s each on 32 vCPUs (AMD EPYC, Intel Xeon).", "r²SCAN+rVV10 relaxation under constant forces in VASP, 6 runs (40 atoms): 953 to 1,735 s each on 32 vCPUs (AMD EPYC, Intel Xeon).", "PBEsol relaxation under constant forces in VASP, 2 runs (40 atoms): 516 to 740 s each on 32 vCPUs (Intel Xeon).", "LDA relaxation in VASP, 2 runs (40 atoms): 768 to 849 s each on 32 vCPUs (AMD EPYC, Intel Xeon).", "LDA forces on displaced atoms in VASP, 5 runs (40 atoms): 313 to 1,142 s each on 32 vCPUs (AMD EPYC, Intel Xeon).", "LDA permittivity and Born charges by perturbation theory in VASP (40 atoms): 1,947 s on 32 vCPUs (AMD EPYC).", "LDA relaxation under constant forces in VASP, 2 runs (40 atoms): 556 to 1,112 s each on 32 vCPUs (AMD EPYC, Intel Xeon).", "r²SCAN+rVV10 levels on a fine mesh in VASP (40 atoms): 829 s on 32 vCPUs (AMD EPYC).", "PBEsol levels on a fine mesh in VASP, 2 runs (40 atoms): 583 to 670 s each on 32 vCPUs (AMD EPYC).", "LDA levels on a fine mesh in VASP (40 atoms): 676 s on 32 vCPUs (AMD EPYC).", "HSE06 single point in VASP (40 atoms): 2,375 s on 32 vCPUs (AMD EPYC).", "dielectric-dependent hybrid single point in VASP (40 atoms): 1,251 s on 32 vCPUs (AMD EPYC)."]}